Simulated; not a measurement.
{"formula": "ScPd3Si2", "space_group": "C2/m", "property": "electric field gradients and quadrupole couplings", "method": {"name": "r²SCAN", "program": "our DFT code", "known_error": "In our tests on 74 crystals, 83 quadrupole couplings of various elements lay typically 10% from the measured ones, and within 25% four times in five, though small ones can be far off."}, "notes": ["The gradients are for atoms at rest. Vzz is the tensor's principal value of largest size. A coupling is the size of eQVzz/h, for the isotope's tabulated quadrupole moment Q (Stone, IAEA, INDC(NDS)-0833, 2021). A site's number counts its element's sites in the structure's order."], "caution": "Some of these results are doubtful; see the notes after them.", "values": {"sites": {"Sc1": {"Vzz_1e21_V_per_m2": 3.83, "asymmetry": 0.99, "isotope": "45Sc", "quadrupole_coupling_size_MHz": 20.4, "highest_NQR_line_MHz": 3.91}, "Sc2": {"Vzz_1e21_V_per_m2": 1.68, "asymmetry": 0.14, "Vzz_axis": "at 50° to its shortest bond (to Si)", "isotope": "45Sc", "quadrupole_coupling_size_MHz": 8.93, "highest_NQR_line_MHz": 1.91}, "Pd1": {"Vzz_1e21_V_per_m2": 1.42, "asymmetry": 0.13, "isotope": "105Pd", "quadrupole_coupling_size_MHz": 22.7, "highest_NQR_line_MHz": 6.78}, "Pd2": {"Vzz_1e21_V_per_m2": -2.42, "asymmetry": 0.18, "isotope": "105Pd", "quadrupole_coupling_size_MHz": 38.6, "highest_NQR_line_MHz": 11.5}, "Pd3": {"Vzz_1e21_V_per_m2": -2.25, "asymmetry": 0.58, "isotope": "105Pd", "quadrupole_coupling_size_MHz": 36.0, "highest_NQR_line_MHz": 10.2}, "Pd4": {"Vzz_1e21_V_per_m2": -3.75, "asymmetry": 0.54, "isotope": "105Pd", "quadrupole_coupling_size_MHz": 59.8, "highest_NQR_line_MHz": 17.1}, "Pd5": {"Vzz_1e21_V_per_m2": -3.35, "asymmetry": 0.44, "isotope": "105Pd", "quadrupole_coupling_size_MHz": 53.4, "highest_NQR_line_MHz": 15.5}, "Si1": {"Vzz_1e21_V_per_m2": -1.99, "asymmetry": 0.48}, "Si2": {"Vzz_1e21_V_per_m2": -0.89, "asymmetry": 0.32}, "Si3": {"Vzz_1e21_V_per_m2": 2.3, "asymmetry": 0.4}}}, "structure": {"cell": {"a": 16.142, "b": 3.867, "c": 9.635, "beta": 108.63}, "sites": [["Sc", "2a", 0, 0, 0], ["Sc", "4i", 0.1507, 0, 0.6889], ["Pd", "2d", 0, 0.5, 0.5], ["Pd", "4i", 0.0373, 0, 0.324], ["Pd", "4i", 0.2201, 0, 0.389], ["Pd", "4i", 0.3188, 0, 0.0393], ["Pd", "4i", 0.3847, 0, 0.8102], ["Si", "4i", 0.1978, 0, 0.1316], ["Si", "4i", 0.3632, 0, 0.5476], ["Si", "4i", 0.4574, 0, 0.2165]], "relaxed_in": "r²SCAN", "starting_structure": "a calculated one from the Alexandria database"}, "ground_state": {"method": "r²SCAN", "program": "our DFT code", "energy_above_hull_meV_per_atom": 48, "magnetic_order": "none"}, "notes_on_the_results": {"notes": ["The gradient at Pd1, Pd2, Pd3, Pd4 and Pd5 is what is left of large parts that cancel. In our repeats of gradients over 0.3 × 10²¹ V/m² that passed our other checks, our DFT code's and VASP's sizes differed by over a quarter at 3 of 36 sites of Pd and 12 of 55 of Pt.", "At Pd1, Pd2, Pd3, Pd4, Pd5, Si1, Si2 and Si3, a coarser mesh of k-points may change the gradient by up to a quarter, or by 0.04 × 10²¹ V/m² where it is small.", "Where the asymmetry is near 1, Vzz's sign and axis say little."]}, "run_times": {"this_property": ["Our DFT code, r²SCAN single point with electric field gradients, 2 runs (18 atoms): 32 s (375 k-points) and 51 s (756 k-points) on 16 vCPUs (Intel Xeon)."]}}